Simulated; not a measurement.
{"formula": "Au6GaSb2", "space_group": "C2/m", "property": "Mössbauer parameters", "of": {"nucleus": "197Au"}, "method": {"name": "r²SCAN", "program": "dft", "known_error": "Those of linear gold(I) were 11 to 38% too small, and those of square-planar gold(III) up to 1.9 mm/s off, most of all where the measured one is near zero."}, "notes": ["Spin–orbit coupling is left out, which can move the gradients at and beside Au and Sb. In our tests it moved some heavy elements' by next to nothing, and Bi's in Bi₂Se₃ by over half.", "Where the asymmetry is near 1, the signs and Vzz's axis say little.", "The line was fitted to shifts from −1.47 to +2.45 mm/s, so one outside that range may be further off."], "structure": {"cell": {"a": 13.373, "b": 3.801, "c": 8.241, "beta": 110.16}, "sites": [["Au", "4i", 0.1721, 0, 0.9312], ["Au", "4i", 0.287, 0, 0.2978], ["Au", "4i", 0.4858, 0, 0.2269], ["Ga", "2a", 0, 0, 0], ["Sb", "4i", 0.1268, 0, 0.4267]], "relaxed_in": "r²SCAN", "starting_structure": "a calculated one from the Alexandria database"}, "values": {"sites": {"Au1": {"isomer_shift_mm_per_s": null, "quadrupole_splitting_mm_per_s": 1.32, "Vzz_1e21_V_per_m2": 12.4, "asymmetry": 0.08, "Vzz_axis": "at 40° to its shortest bond (to Ga)"}, "Au2": {"isomer_shift_mm_per_s": null, "quadrupole_splitting_mm_per_s": -1.87, "Vzz_1e21_V_per_m2": -17.6, "asymmetry": 0.1, "Vzz_axis": "at 23° to its shortest bond (to Sb)"}, "Au3": {"isomer_shift_mm_per_s": null, "quadrupole_splitting_mm_per_s": 1.96, "Vzz_1e21_V_per_m2": 16.4, "asymmetry": 0.9, "Vzz_axis": "at 45° to its shortest bond (to Ga)"}}}, "ground_state": {"method": "r²SCAN", "program": "dft", "energy_above_hull_meV_per_atom": 88, "magnetic_order": "none"}, "notes_on_the_results": {"notes": ["The parameters are for atoms at rest. Velocities are for the γ ray of 77.3 keV. The splitting has the sign of eQVzz, for the ground level's tabulated quadrupole moment Q of +547 mb (Stone, IAEA, INDC(NDS)-0833, 2021). A site's number counts its element's sites in the structure's order.", "At Au1 the isomer shift comes out as +1.60 mm/s.", "At Au2 the isomer shift comes out as +2.19 mm/s.", "At Au3 the isomer shift comes out as +3.12 mm/s.", "By Löwdin's projections in the DFT code, Au1's d orbitals hold 9.70 electrons, and dxy + dx²−y² − (dxz + dyz)/2 − dz² is −0.01, with z along the axis of Vzz; Au2's d orbitals hold 9.69 electrons, and dxy + dx²−y² − (dxz + dyz)/2 − dz² is +0.06, with z along the axis of Vzz; Au3's d orbitals hold 9.64 electrons, and dxy + dx²−y² − (dxz + dyz)/2 − dz² is −0.07, with z along the axis of Vzz. These counts move charge from anions to cations, so they compare only between sites with like neighbours, and to about 0.03 electron. A positive imbalance makes Vzz more positive, but uneven p orbitals, which aren't counted, often outweigh it.", "The isomer shift is against a source in Pt, from the density at the nucleus by a straight line that is fitted to the measured shifts of 12 sites. It misses those by nearly a fifth of their range, so the shift isn't given as a value."]}, "run_times": {"this_property": ["r²SCAN single point with electric field gradients (9 atoms, 2,112 k-points): 88 s on 16 vCPUs (Intel Xeon).", "r²SCAN single point with electric field gradients on a coarser k-mesh as a check (9 atoms, 972 k-points): 93 s on 4 vCPUs (Intel Xeon).", "r²SCAN single point (9 atoms, 480 k-points): 19 s on 16 vCPUs (Intel Xeon).", "Together these used 35 vCPU-minutes."]}}